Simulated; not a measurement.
{"film": "amorphous In–Ga–Zn oxide (In:Ga:Zn = 1:1:2)", "defect": "one added H", "series": "Added H atoms in amorphous In–Ga–Zn oxide (In:Ga:Zn = 1:1:2), from site to site", "method": "Plane-wave PAW DFT in our DFT code, at the one k-point (¼, ¼, ¼) and at the film's own fixed lattice. r²SCAN found the structures, with the middle of a smooth cutoff at 330 eV in the searches and then at 540 eV. HSE06, DD-PBE0 and HISS are single points at those structures, at 510 eV. DD-PBE0 has 1/ε∞ = 0.28 of exact exchange, by the film's calculated ε∞, and HISS is a double range-separated hybrid. An even number of electrons was relaxed without spin, and then tested for a lower magnetic state in r²SCAN, but in the hybrids only at saddles with a narrow gap. \"HSE06, relaxed\" is no single point, but has each structure converged again in HSE06. At each charge DFT relaxed starting structures about the site, and for a full shell that stayed there a learned potential proposed more. The lowest form at the site was taken, which needn't be the lowest in the cell. Where hops were searched, it then settled, step by step, into any lower minimum that it reaches with its electrons kept, either over less than 0.2 eV or, if that minimum is no hop away, by a way no higher than its lowest hop. Values are for the settled form unless they say otherwise. H was searched throughout one sphere, of radius 3.5 Å about an O, so its forms lie at different places. At +1 it's a hydroxyl. At −1 it was searched as H⁻ on metal, and separately as a hydroxyl beside two electrons that metals trap within 4.2 Å of the H, and a level takes the lower of those in each method unless it says otherwise. That second search mostly began by drawing two metals together as the O between them made way. It had no learned potential, hops or settling, so how fast its form arises is unknown, and charge 0 wasn't started from it. A hop moves an O or H by over 1.5 Å to another site, or changes what an H is bonded to. It keeps any trapped electrons at every minimum and saddle on its way, and in r²SCAN has a barrier back of at least 0.15 eV. Its barrier is r²SCAN's highest saddle over the start, with no zero-point energy or correction for images. Where it has several, those within 0.1 eV of that one were tested too, and some lower ones, as where its prefactor is large. Its rate adds the waiting time over any of them that lengthens the wait by a quarter or more in some method. An untested one may still be the slowest. A rate is along that one way, and counts no time in any minimum but the start. A hop's end may fall further. A single hop may be undone, so these aren't the activation energies of diffusion. Climbing-image nudged elastic bands (NEBs) ran towards the likeliest neighbouring minima. A saddle was sought at each hump, and any that converged was relaxed down both sides, until saddles, or NEBs with no hump, joined the two ends, or a few rounds had run. The lowest hops found are given, with each sort of end in turn. Rates are from harmonic transition-state theory with quantum modes and no thermal expansion, times Skodje and Truhlar's tunnelling factor for a parabolic barrier. A prefactor is one saddle's rate divided by exp(−barrier/kT), so it includes the zero-point energy, which the barrier leaves out. Every method's rate has r²SCAN's prefactor, in which any other mode within 15 cm⁻¹ of zero counts as 15. The modes are the whole cell's, at the lower cutoff. Structures and charges are r²SCAN's. In, Ga and Zn count as bonded to O within 2.65, 2.35 and 2.5 Å, and to H within 2.45, 2.2 and 2.25. A bond to O is broken or made if it passes that by 0.15 Å on both sides. Coordinates are in Å from the O, the vacant site, the H or the middle of two H.", "film's_making": "The film is modelled by 8 cubic, periodic and stoichiometric cells of 162 atoms, with no surface and no hydrogen of their own. A learned potential cooled each from a melt, at 30 K/ps from 1,900 to 700 K, at no pressure. Most compositions were cooled more slowly, but those like this one then tend to crystallise. r²SCAN relaxed the cells to zero pressure, though a cube keeps a shear stress of about 1 GPa, and aged them: it put a vacancy (neutral, and +2) or a proton at each O, or a hydride beside each metal atom, relaxed, undid that and relaxed again, and kept any form that was over 0.04 eV lower with no O–O or metal–metal bond. A wider search can still find lower ones. A sputtered or ALD film isn't made so, and its structure may differ.", "known_errors": "At 34 sites r²SCAN's search was repeated with twice the effort and another seed. Of their 50 lowest barriers, 37 stayed within 0.05 eV. The rest moved by a median of 24%, and three several-fold, mostly as the defect began in another form. At the full cutoff and with opposite finite differences, 12 hops' r²SCAN prefactors moved by 0.08 of a decade (root mean square; 20%), but the harmonic approximation itself wasn't tested. Converged again in cells eight times as large, in r²SCAN at the lower cutoff, 61 barriers moved by 0.10 eV (root mean square; 12% of their mean), and most where the defect rearranges the film widely. Nine more had saddles whose filled level lay over r²SCAN's conduction edge or within 0.3 eV of it, and at least four of those ionised. Even with their electrons kept at the defect, the nine fell by 25% on average (17% in HSE06 at those structures), and two by over 75%. At the same structures, 31 r²SCAN barriers differed in VASP by 0.05 eV (root mean square; 6%). Against the RPA at the same structures, 36 barriers of defects with H were on average 12% lower in r²SCAN, and 7 to 8% in HSE06 and DD-PBE0, while HISS's scattered by 12%. For 24 of bare vacancies, the root mean square difference was 5% in HSE06 and DD-PBE0, 10% in r²SCAN and 14% in HISS. ", "lab_check": "We found no measurement of single hops in a film, or of H⁻'s, so only H⁺'s long-range diffusion was tested. For H⁺ in crystalline In₂O₃, HSE06's diffusivity at 450 °C was 6 times the measured one, within our bar of 30 times, but its activation energy was 44% (0.21 eV) too high, which misses our bar of 25%. In amorphous InGaZnO₄, HSE06's diffusivity (a geometric mean of eight cells) was off from four measured ones by a factor of 12 (from the logarithms' root mean square), within the bar of 30, being about 12 times too low at 100 °C and 19 times too high at 400. Its activation energy was 54% (0.44 eV) over the slope through those four, which misses the bar of 25%, and the other methods' were 46 to 68% over. The search was widened after the first comparison, in which HSE06 had a factor of 14 and 61%. The four are from one study, by way of a later paper's figure, of films rich in H whose ratio we took to be 1:1:1, and don't lie on one line: deuterium's slope up to 200 °C is 0.89 eV, and H's from 300 °C is 1.29. In crystalline ZnO, where we set no bar as measured slopes disagree, HSE06's diffusivity at 300 °C was about 85 times two measured ones, which traps may lower. Models of films' anneals and transistors' drift that were built on like calculations have missed their tests against measurements.", "cell": {"atoms": "In18 Ga18 Zn36 O90", "side_Å": 12.61, "film's_density_g/cm³": 5.67}, "site": "cell 3, site 122, an O that was chosen at random, apart from its cell's others", "charges": [{"charge": "+1", "start": {"hydrogen_is": "a hydroxyl", "hydrogen": [{"nearest_O_Å": 0.971, "next_O_Å": 2.25, "between_those_O_Å": 2.68, "nearest_O's_metals": "Ga at 1.97 Å (5 O), Zn at 2.10 Å (4 O), Zn at 2.21 Å (4 O)", "Bader_charge_e": 0.56}]}, "search": "17 relaxations at neighbouring places, 32 NEBs and 43 saddles", "hops": [{"hop": "the proton moves to another O", "saddles_on_the_way": 1, "H_moves_Å": [1.28], "film's_change": {"furthest_move": "Ga by 0.31 Å", "bonds_broken": "1 Ga–O"}, "saddle": {"its_unstable_mode_moves_most": "H", "hydrogen": [{"nearest_O_Å": 1.201, "next_O_Å": 1.25, "between_those_O_Å": 2.42, "nearest_O's_metals": "Ga at 1.88 Å (4 O), Zn at 2.01 Å (4 O), Zn at 2.27 Å (4 O)", "Bader_charge_e": 0.6}], "atoms_within_3.5_Å_of_the_moving_H_xyz": "H 0.00 0.00 0.00; O 0.62 0.94 -0.42; O -0.95 -0.72 0.36; Ga -0.70 1.90 0.50; Zn 0.70 0.15 -2.27; O -0.25 1.23 2.25; O 0.67 -1.75 -1.83; In -0.31 -2.63 -0.13; In -1.59 -0.40 2.37; Zn -2.91 -0.27 -0.40; Zn 2.43 -1.08 1.56; O -2.57 1.61 0.69; O 1.60 -2.65 0.86; Zn 2.48 2.06 0.24; O 2.71 0.88 1.82", "imaginary_wavenumber_cm⁻¹": 855}, "end": {"hydrogen_is": "a hydroxyl", "hydrogen": [{"nearest_O_Å": 1.003, "next_O_Å": 1.66, "between_those_O_Å": 2.63, "nearest_O's_metals": "In at 2.09 Å (5 O), In at 2.17 Å (5 O), Zn at 2.23 Å (5 O)", "Bader_charge_e": 0.61}]}, "end_over_the_start_eV": {"r²SCAN": 0.07, "HSE06": 0.05, "DD-PBE0": 0.05, "HISS": 0.04, "HSE06, relaxed": 0.05}, "barrier_eV": {"r²SCAN": 0.23, "HSE06": 0.23, "DD-PBE0": 0.24, "HISS": 0.28, "HSE06, relaxed": 0.23}, "barrier's_range_across_methods": {"eV": 0.05, "percent_of_their_mean": 19}, "zero-point_change_eV": -0.12, "rates": {"100 °C": {"prefactor_THz": 270.0, "log10_of_the_rate_per_second": {"r²SCAN": 11.3, "HSE06": 11.3, "DD-PBE0": 11.2, "HISS": 10.7, "HSE06, relaxed": 11.3}, "range_in_decades": 0.6, "H's_rate_over_D's": 3.6}, "250 °C": {"prefactor_THz": 88.0, "log10_of_the_rate_per_second": {"r²SCAN": 11.7, "HSE06": 11.7, "DD-PBE0": 11.6, "HISS": 11.3, "HSE06, relaxed": 11.7}, "range_in_decades": 0.5, "H's_rate_over_D's": 2.6}, "400 °C": {"prefactor_THz": 49.0, "log10_of_the_rate_per_second": {"DD-PBE0": 11.9, "HISS": 11.6}, "range_in_decades": 0.2, "H's_rate_over_D's": 2.2}}, "notes": ["No rate is given where the highest saddle counted, with its zero-point energy, is under 2kT, or where it would pass kT/h, as the theory then fails."]}, {"hop": "the proton moves to another O", "saddles_on_the_way": 2, "at_the_highest": "H turns on its O", "H_moves_Å": [2.98], "film's_change": {"furthest_move": "Zn by 0.43 Å", "bonds_broken": "1 Zn–O"}, "saddle": {"its_unstable_mode_moves_most": "H", "hydrogen": [{"nearest_O_Å": 0.964, "next_O_Å": 2.49, "between_those_O_Å": 3.25, "nearest_O's_metals": "Ga at 1.89 Å (5 O), Zn at 1.98 Å (4 O)", "Bader_charge_e": 0.57}], "atoms_within_3.5_Å_of_the_moving_H_xyz": "H 0.00 0.00 0.00; O -0.89 -0.15 -0.34; Zn 1.62 1.30 1.23; Ga -2.26 0.28 0.88; O 1.13 -0.33 2.19; Zn -0.93 -1.13 -2.06; O 2.50 0.27 -0.26; Zn 1.66 0.34 -2.09; O 0.13 1.58 -2.43; Zn 0.82 -2.28 1.85; O -1.81 -0.21 2.66; O 0.91 -1.33 -2.84; O -2.22 2.16 1.10; O -2.71 -1.82 0.66; O 0.94 3.05 1.31", "imaginary_wavenumber_cm⁻¹": 387}, "end": {"hydrogen_is": "a hydroxyl", "hydrogen": [{"nearest_O_Å": 0.989, "next_O_Å": 1.76, "between_those_O_Å": 2.63, "nearest_O's_metals": "Ga at 1.88 Å (4 O), Zn at 1.95 Å (4 O)", "Bader_charge_e": 0.62}]}, "end_over_the_start_eV": {"r²SCAN": -0.35, "HSE06": -0.37, "DD-PBE0": -0.37, "HISS": -0.41, "HSE06, relaxed": -0.37}, "barrier_eV": {"r²SCAN": 0.25, "HSE06": 0.24, "DD-PBE0": 0.24, "HISS": 0.27, "HSE06, relaxed": 0.25}, "barrier's_range_across_methods": {"eV": 0.03, "percent_of_their_mean": 11}, "zero-point_change_eV": -0.04, "rates": {"100 °C": {"prefactor_THz": 24.0, "log10_of_the_rate_per_second": {"r²SCAN": 10.0, "HSE06": 10.1, "DD-PBE0": 10.1, "HISS": 9.8, "HSE06, relaxed": 10.0}, "range_in_decades": 0.4, "H's_rate_over_D's": 1.5}, "250 °C": {"prefactor_THz": 20.0, "log10_of_the_rate_per_second": {"r²SCAN": 10.9, "HSE06": 11.0, "DD-PBE0": 11.0, "HISS": 10.7, "HSE06, relaxed": 10.9}, "range_in_decades": 0.3, "H's_rate_over_D's": 1.4}, "400 °C": {"prefactor_THz": 19.0, "log10_of_the_rate_per_second": {"r²SCAN": 11.4, "HSE06": 11.5, "DD-PBE0": 11.5, "HISS": 11.3, "HSE06, relaxed": 11.4}, "range_in_decades": 0.2, "H's_rate_over_D's": 1.4}}}, {"hop": "the proton moves to another O", "saddles_on_the_way": 1, "H_moves_Å": [2.68], "film's_change": {"furthest_move": "Zn by 1.09 Å", "move_over_0.5_Å": "1 Zn", "bonds_broken": "1 Zn–O", "bonds_made": "1 Zn–O"}, "saddle": {"its_unstable_mode_moves_most": "H", "hydrogen": [{"nearest_O_Å": 1.217, "next_O_Å": 1.26, "between_those_O_Å": 2.47, "nearest_O's_metals": "Ga at 1.93 Å (5 O), Zn at 2.01 Å (4 O), Zn at 2.04 Å (4 O)", "Bader_charge_e": 0.61}], "atoms_within_3.5_Å_of_the_moving_H_xyz": "H 0.00 0.00 0.00; O -0.74 0.20 -0.94; O 0.75 -0.12 1.00; Zn 0.62 1.64 -1.31; Zn 0.62 -2.10 0.91; Ga -2.43 0.59 -0.10; Zn -0.34 0.13 2.57; O -2.08 0.13 1.71; O 2.31 0.49 -1.49; Zn -0.94 -0.72 -2.75; Ga 2.73 -0.06 1.49; O -2.88 -1.47 -0.33; O 0.61 3.22 -0.31; O 2.60 -1.87 0.74; O -2.45 2.47 0.07", "imaginary_wavenumber_cm⁻¹": 1006}, "end": {"hydrogen_is": "a hydroxyl", "hydrogen": [{"nearest_O_Å": 0.969, "next_O_Å": 2.47, "between_those_O_Å": 3.43, "nearest_O's_metals": "Zn at 1.97 Å (4 O), Ga at 2.02 Å (5 O), Zn at 2.11 Å (4 O)", "Bader_charge_e": 0.59}]}, "end_over_the_start_eV": {"r²SCAN": 0.26, "HSE06": 0.25, "DD-PBE0": 0.24, "HISS": 0.19, "HSE06, relaxed": 0.26}, "barrier_eV": {"r²SCAN": 0.6, "HSE06": 0.63, "DD-PBE0": 0.65, "HISS": 0.71, "HSE06, relaxed": 0.64}, "barrier's_range_across_methods": {"eV": 0.11, "percent_of_their_mean": 16}, "zero-point_change_eV": -0.15, "rates": {"100 °C": {"prefactor_THz": 3400.0, "log10_of_the_rate_per_second": {"r²SCAN": 7.4, "HSE06": 7.0, "DD-PBE0": 6.7, "HISS": 6.0, "HSE06, relaxed": 6.9}, "range_in_decades": 1.4, "H's_rate_over_D's": 5.7}, "250 °C": {"prefactor_THz": 780.0, "log10_of_the_rate_per_second": {"r²SCAN": 9.1, "HSE06": 8.8, "DD-PBE0": 8.6, "HISS": 8.1, "HSE06, relaxed": 8.8}, "range_in_decades": 1.0, "H's_rate_over_D's": 3.4}, "400 °C": {"prefactor_THz": 370.0, "log10_of_the_rate_per_second": {"r²SCAN": 10.1, "HSE06": 9.9, "DD-PBE0": 9.7, "HISS": 9.3, "HSE06, relaxed": 9.8}, "range_in_decades": 0.8, "H's_rate_over_D's": 2.6}}}]}, {"charge": "−1", "start": {"hydrogen_is": "H on metal", "hydrogen": [{"nearest_O_Å": 2.523, "its_metals": "Zn at 1.53 Å (3 O), In at 1.97 Å (5 O)", "Bader_charge_e": -0.41}]}, "search": "22 relaxations at neighbouring places, 18 NEBs and 20 saddles", "ionising": "It can give electrons to the conduction band, as it becomes a hydroxyl. In r²SCAN the lowest such way found has its top 0.95 eV over the start. That is only an upper bound, and has no rate, since the band lies well over its true edge at this k-point.", "hops": [{"hop": "H moves among the metals", "saddles_on_the_way": 3, "H_moves_Å": [2.84], "film's_change": {"furthest_move": "O by 1.54 Å", "move_over_0.5_Å": "3 O, 1 Zn and 2 In", "bonds_broken": "4 In–O and 4 Zn–O", "bonds_made": "1 In–O, 1 Ga–O and 4 Zn–O"}, "saddle": {"its_unstable_mode_moves_most": "H", "hydrogen": [{"nearest_O_Å": 2.279, "its_metals": "In at 1.74 Å (5 O)", "Bader_charge_e": -0.38}], "atoms_within_3.5_Å_of_the_moving_H_xyz": "H 0.00 0.00 0.00; In -0.95 0.52 -1.36; O 2.22 0.30 -0.42; O 0.13 -1.70 1.73; In 1.94 -1.32 0.86; O -2.41 -0.82 -0.09; In -1.76 -0.92 1.98; O -1.26 2.55 -0.77; O -1.25 1.00 2.66; O 0.36 1.28 -2.89; Zn 2.50 1.95 0.39; O -0.69 -1.10 -3.04; In -1.75 2.51 1.31; Zn -1.93 -2.66 -0.64", "imaginary_wavenumber_cm⁻¹": 184}, "end": {"hydrogen_is": "H on metal", "hydrogen": [{"nearest_O_Å": 2.441, "its_metals": "In at 1.85 Å (5 O), In at 2.08 Å (5 O)", "Bader_charge_e": -0.46}]}, "end_over_the_start_eV": {"r²SCAN": 0.35, "HSE06": 0.29, "DD-PBE0": 0.29, "HISS": 0.37, "HSE06, relaxed": 0.29}, "barrier_eV": {"r²SCAN": 0.74, "HSE06": 0.7, "DD-PBE0": 0.71, "HISS": 0.84, "HSE06, relaxed": 0.69}, "barrier's_range_across_methods": {"eV": 0.15, "percent_of_their_mean": 20}, "zero-point_change_eV": -0.03, "rates": {"100 °C": {"prefactor_THz": 7.4, "log10_of_the_rate_per_second": {"r²SCAN": 2.9, "HSE06": 3.4, "DD-PBE0": 3.2, "HISS": 1.6, "HSE06, relaxed": 3.5}, "range_in_decades": 2.0, "H's_rate_over_D's": 1.4}, "250 °C": {"prefactor_THz": 6.0, "log10_of_the_rate_per_second": {"r²SCAN": 5.7, "HSE06": 6.0, "DD-PBE0": 5.9, "HISS": 4.7, "HSE06, relaxed": 6.1}, "range_in_decades": 1.4, "H's_rate_over_D's": 1.3}, "400 °C": {"prefactor_THz": 5.5, "log10_of_the_rate_per_second": {"r²SCAN": 7.2, "HSE06": 7.5, "DD-PBE0": 7.4, "HISS": 6.5, "HSE06, relaxed": 7.6}, "range_in_decades": 1.1, "H's_rate_over_D's": 1.3}}}, {"hop": "H moves among the metals", "saddles_on_the_way": 1, "H_moves_Å": [2.67], "film's_change": {"furthest_move": "O by 1.45 Å", "move_over_0.5_Å": "3 O, 3 Zn and 1 In", "bonds_broken": "4 In–O and 6 Zn–O", "bonds_made": "1 Ga–O and 5 Zn–O"}, "saddle": {"its_unstable_mode_moves_most": "H", "hydrogen": [{"nearest_O_Å": 2.447, "its_metals": "Zn at 1.59 Å (4 O)", "Bader_charge_e": -0.4}], "atoms_within_3.5_Å_of_the_moving_H_xyz": "H 0.00 0.00 0.00; Zn 0.31 -0.36 1.51; O -1.55 -1.01 -1.60; Zn -1.38 0.90 -1.87; O -1.36 2.11 -0.39; O -0.39 -2.41 0.97; Zn 2.68 0.22 -0.22; Zn 0.30 2.68 0.45; O 0.63 1.69 2.14; O 2.32 -0.29 1.69; O 1.97 2.07 -0.50; O 2.27 -1.53 -1.03; In -2.30 -1.83 0.19; In 0.70 -1.40 -2.50; O 0.35 0.59 -2.91; O -3.20 0.02 0.58; Zn 1.13 2.26 -2.29", "imaginary_wavenumber_cm⁻¹": 78}, "end": {"hydrogen_is": "H on metal", "hydrogen": [{"nearest_O_Å": 2.483, "its_metals": "Zn at 1.67 Å (3 O), Zn at 2.10 Å (4 O), In at 2.28 Å (6 O)", "Bader_charge_e": -0.47}]}, "end_over_the_start_eV": {"r²SCAN": 0.53, "HSE06": 0.49, "DD-PBE0": 0.51, "HISS": 0.63, "HSE06, relaxed": 0.49}, "barrier_eV": {"r²SCAN": 0.74, "HSE06": 0.78, "DD-PBE0": 0.81, "HISS": 1.01, "HSE06, relaxed": 0.78}, "barrier's_range_across_methods": {"eV": 0.26, "percent_of_their_mean": 32}, "zero-point_change_eV": -0.08, "rates": {"100 °C": {"prefactor_THz": 160.0, "log10_of_the_rate_per_second": {"r²SCAN": 4.2, "HSE06": 3.7, "DD-PBE0": 3.3, "HISS": 0.6, "HSE06, relaxed": 3.6}, "range_in_decades": 3.6, "H's_rate_over_D's": 1.2}, "250 °C": {"prefactor_THz": 110.0, "log10_of_the_rate_per_second": {"r²SCAN": 6.9, "HSE06": 6.6, "DD-PBE0": 6.2, "HISS": 4.3, "HSE06, relaxed": 6.5}, "range_in_decades": 2.5, "H's_rate_over_D's": 1.1}, "400 °C": {"prefactor_THz": 89.0, "log10_of_the_rate_per_second": {"r²SCAN": 8.4, "HSE06": 8.1, "DD-PBE0": 7.9, "HISS": 6.4, "HSE06, relaxed": 8.1}, "range_in_decades": 2.0, "H's_rate_over_D's": 1.1}}}]}], "note_on_the_runs": "A run of rough relaxations has up to four, with the time of all and the steps of the longest.", "run_times": ["rough r²SCAN relaxations of a search, in our DFT code, 11 runs (163 atoms): 74 to 389 s each on 8 vCPUs (AMD EPYC, Intel Xeon).", "rough r²SCAN bands, with their saddles and descents, in our DFT code, 50 runs (163 atoms): 171 to 2,134 s each on 8 vCPUs (AMD EPYC, Intel Xeon).", "r²SCAN saddle search and single point, in our DFT code, 6 runs (163 atoms): 258 to 450 s each on 8 vCPUs (AMD EPYC, Intel Xeon).", "single points in HSE06, DD-PBE0, HISS, with the search for lower states, in our DFT code, 9 runs (163 atoms): 39 to 50 s each on one H200.", "HSE06 saddle search and single point, in our DFT code, 5 runs (163 atoms): 28 to 41 s each on one H200.", "r²SCAN relaxation and single point, in our DFT code, 5 runs (163 atoms): 214 to 250 s each on 8 vCPUs (AMD EPYC).", "HSE06 relaxation and single point, in our DFT code, 5 runs (163 atoms): 22 to 29 s each on one H200.", "the whole cell's rough r²SCAN force constants, by finite differences, in our DFT code, 7 runs (163 atoms): 148 to 184 s each on one H200.", "single points in HSE06, DD-PBE0, HISS, with the search for lower states, in our DFT code (163 atoms): 42 s on one H100.", "the whole cell's rough r²SCAN force constants, by finite differences, in our DFT code, 2 runs (163 atoms): 177 to 186 s each on one H100.", "single points in r²SCAN, HSE06, DD-PBE0, HISS, with the search for lower states, in our DFT code, 3 runs (163 atoms): 43 to 54 s each on one H100."]}